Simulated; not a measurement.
{"formula": "Cu2ZnGeTe3S", "space_group": "Cm", "property": "point defect", "of": {"defect": "Al on Zn's site"}, "method": {"name": "HSE06 supercell at one k-point, with the atoms held where r²SCAN+rVV10 left them after a search in PBEsol, and corrected for its size", "program": "VASP 6.6.1, with our DFT code for the band gap and the permittivities, and pydefect 0.10.1 for the correction", "known_error": "Twenty donors' levels were 0.13 eV from measured ones on average, but the eight deeper than 0.1 eV were 0.3 off and the worst 1.2; those tests had no host whose gap r²SCAN closes."}, "notes": ["Charges from +1 to −1 were calculated, in a supercell of 48 atoms whose images lie 10.9 Å apart. There, at one mean-value k-point, away from Γ, VASP relaxed ten defect structures with PBEsol, and then, with r²SCAN+rVV10, the best at each charge that the defect held. A relaxation stops, often at its first step in the second functional, once it is predicted to gain under 4 meV more in the first or 8 meV in the second, and that gain is counted. One that runs out of steps may have up to 50 meV left. The size correction (after Kumagai and Oba) uses a static permittivity of 10.8 to 11.8 by axis, from our DFT code's perturbation theory with r²SCAN. That functional gives this crystal next to no gap, so the permittivity is a rough one, from a coarse k-mesh that avoids the points of high symmetry, and with the response to a field in HSE06.", "A shallow level's depth isn't the hybrid's own, since the model takes its mass and permittivity from the study in r²SCAN.", "The remaining notes are on the crystal's structure and ground state.", "r²SCAN+rVV10 puts Cu's and Ag's filled d levels too high, so such a compound's gap is typically 0.6 to 1.1 eV too narrow, and can close."], "caution": "Some of these results are doubtful; see the notes after them.", "values": {"host_band_gap_eV": 0.49, "stable_charges": [1, 0], "transition_levels": [{"charges": "+1/0", "above_valence_band_eV": 0.46, "below_conduction_band_eV": 0.02, "kind": "shallow donor"}]}, "structure": {"cell": {"a": 8.185, "b": 8.263, "c": 7.051, "beta": 124.96}, "sites": [["Cu", "4b", 0, 0.2235, 0], ["Zn", "2a", 0.4655, 0, 0.4591], ["Ge", "2a", 0.0059, 0, 0.4673], ["Te", "2a", 0.613, 0, 0.2034], ["Te", "4b", 0.1221, 0.2503, 0.7407], ["S", "2a", 0.112, 0, 0.2246]], "relaxed_in": "r²SCAN+rVV10", "starting_structure": "a calculated one from the Open Quantum Materials Database"}, "ground_state": {"method": "r²SCAN+rVV10", "program": "our DFT code", "energy_above_hull_meV_per_atom": 61, "magnetic_order": "none"}, "notes_on_the_results": {"notes": ["VASP then ran HSE06 on two of the defect's structures and on the perfect cell, with the atoms held. Those are the states that were stable in r²SCAN or might become so, and the hybrid hasn't tested any other charge. The valence-band top is the perfect cell's highest level, moved by r²SCAN's step from its k-point to the true top, and the gap of 0.5 eV is HSE06's by our DFT code. Spin–orbit coupling is left out, and may narrow that gap by up to a few tenths of an eV.", "As the Fermi level rises through the gap, the defect's charge goes from +1 to 0. (+1/0) is shallow: no deeper state of its electron was found, and a hydrogen-like model with a calculated band mass of 0.23 free-electron masses binds it by roughly 0.024 eV. No negative state was found to be stable in the gap.", "Counting from the valence-band top, the study from r²SCAN+rVV10's energies, in the same gap, has (+1/0) shallow, about 0.024 eV from the conduction-band bottom by a hydrogen-like model.", "At a charge of +1, it has 1 S at 2.33 Å and 3 Te at 2.65 to 2.68 Å, where Zn had 1 S at 2.37 Å and 3 Te at 2.63 to 2.68 Å.", "In HSE06 some of the charge is in a band at a charge of 0, so that state is left out.", "At a charge of −1 the extra electrons spread widely from each of the search's usual starting structures that settled in PBEsol, whose conduction band lies too low. So four distorted starting structures were relaxed again at a k-point where that band lies 0.20 eV higher. None gave a settled structure with those electrons localised in the gap. A DX centre isn't ruled out.", "These further numbers aren't settled. A state at a charge of 0 isn't counted, since some of the charge is in a band. If it is counted, then by HSE06's own states, at +1 and 0, (+1/0) lies 0.41 eV inside the conduction band. The energy of so spread an electron depends on the cell. At its one k-point, the perfect crystal's lowest empty level lies 0.72 eV above the conduction-band bottom, and the electron gains up to 0.11 eV by exchange with itself.", "With so narrow a gap in r²SCAN the bands are far from parabolic, so the band mass is rough, and so is a shallow level's depth. Only the nearest neighbours are listed, so longer bonds may be left out.", "In r²SCAN+rVV10 the crystal's bands meet or nearly do, so its step to the valence-band top is rough."]}, "run_times": {"this_property": ["Our DFT code, r²SCAN single point, 2 runs (8 atoms): 25 s (60 k-points) and 35 s (200 k-points) on 4 vCPUs (Intel Xeon).", "Our DFT code, r²SCAN single point with band energies, 4 runs (8 atoms): from 14 s (100 k-points, bands at 4 k-points) to 1.8 min (128 k-points, bands at 1,053 k-points) on 4 vCPUs (Intel Xeon), summing to 3.5 min.", "Our DFT code, HSE06 single point with band energies, 2 runs (8 atoms, 75 k-points): 76 s (bands at 5 k-points) and 1.9 min (bands at 3 k-points) on 16 vCPUs (AMD EPYC).", "Our DFT code, HSE06 single point (8 atoms, 75 k-points): 72 s on 16 vCPUs (AMD EPYC).", "Our DFT code, r²SCAN DFPT permittivity and Born charges with their ground state, stopped by an error (8 atoms, 45 k-points): 2.5 min on 16 vCPUs (AMD EPYC).", "Our DFT code, HSE06 DFPT permittivity and Born charges with their ground state (8 atoms, 45 k-points): 14 min on 16 vCPUs (AMD EPYC).", "Our DFT code, r²SCAN DFPT Γ-point phonons with their ground state (8 atoms, 45 k-points): 30 min on 4 vCPUs (AMD EPYC 9R45).", "pydefect, finite-size charge corrections, 10 runs: 2 s each on 4 vCPUs, summing to 20 s.", "Its runs, timed or not, include those on the perfect crystal, and the semilocal search for the defect's structures."]}}